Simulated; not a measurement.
{"step": "H2* + Cl* → HCl* + H*", "face": "γ-TiAl(110)", "about": "Part of a network of reactions for the thermal atomic layer deposition of TiAl on itself. The slab was cut from the crystal at rev-vdW-DF2's lattice (a = 2.808, c = 4.064 Å), and is 8.4 Å thick, with its lowest 57% of atoms held and Al outermost. Its indices are those of the usual four-atom cell, whose a is √2 times that one. In rev-vdW-DF2 it had the lowest surface energy, by only 1 to 3%, of 8 endings of 5 low-index faces that aren't polar, each in its smallest cell, at chemical potentials midway between those of the film's equilibria with its two neighbouring solids. In rev-vdW-DF2's tests of this slab with Cl, CO and an adatom, a finer k-mesh than the energies' moved an energy of adsorption by up to 0.02 eV (1.3%), a wider cell (where the site was the same) by 0.02 eV (1.4%), and more held layers by 0.09 eV (6.0%), where the percentages are of those energies' mean size. The film is taken to be this form of the crystal, though it may grow in another, or be amorphous. The clean slab has no moment in rev-vdW-DF2, but r²SCAN+rVV10 has a magnetic state that is 5 meV an atom lower, which isn't used.", "method": "Plane-wave PAW DFT in our DFT code. rev-vdW-DF2 made the structures and vibrations, from starts that learned potentials proposed, and r²SCAN+rVV10, optB88-vdW and RPBE are single points on those structures. optB88-vdW is close kin to rev-vdW-DF2, so their agreement shows little, and RPBE has no dispersion, so it binds large fragments too weakly. A star marks what is adsorbed. Each fragment is alone in its cell on a clean face, where a film that grows is crowded and rough. Energies are electronic, with no zero-point energy unless they say so. The slab is Al48Ti36, with its lowest 48 atoms held, in a cell of 1.37 nm² by 25 Å, with a dipole correction. Its k-mesh is 2×2 shifted for structures and 3×3 for energies, which are extrapolated from a Gaussian smearing of 0.2 eV. Each energy had a search for lower electronic states. rev-vdW-DF2's also tested for a magnet, and the other methods have spin only where it found one. Wavenumbers are with the slab held still, so by the reduced mass the stretch of a bond to one of its atoms is too low, by up to about half where that atom is much the lighter. Reactants and products are each at their lowest found, and apart, from runs that aren't among those timed here. For a metal complex that any cycle doses, a whole silane, H2, O2, O3 and N2O, that is only among the forms in which it lands from the gas. Atoms count as bonded within 1.22 times the sum of their covalent radii plus 0.1 Å, and hollows of different stacking aren't told apart.", "search": "The learned potential PET-MAD began 18 scans and 40 guesses with the bonds half made, and refined the lowest, which it also tried at 24 other places. Another learned potential climbed from 32 copies of the lowest tops. DFT tried 3 of the lowest paths, and a lower one may exist. Moves between sites and conformers are taken to be faster than the step. One calculator jumped between all these structures, which is the likely cause of any warning on its trajectory's energy.", "known_errors": ["Against 15 barriers of small molecules on Ru, Rh, Ir and NiAl, derived from measurements (three are those of functionals that match molecular beams, one of them RPBE), the mean absolute error was 0.41 eV (46% of the mean size) in rev-vdW-DF2, 0.50 (55%) in r²SCAN+rVV10, 0.35 (39%) in optB88-vdW and 0.16 (18%) in RPBE. On average rev-vdW-DF2 put the 7 from the gas 0.56 eV (77%) too low, the 5 splittings on the surface 0.29 eV (31%) too low and the 3 recombinations 0.28 eV (22%) too high. In rev-vdW-DF2, 29 differences between them of over 0.2 eV (0.87 on average) were 58% off, and 86% had the right sign. So rev-vdW-DF2 missed our pass mark (0.2 eV and 25%, with differences under 50% off and 85% right in sign). RPBE met it. Trends between faces are barely tested. No measured case had a halogen, a precursor or a large ligand, or was on Mo or a silicide.", "A random 162 steps were searched again on PET-MAD alone, about three times as hard and from another seed. In rev-vdW-DF2 its top was over 0.1 eV lower (about 14% of a typical barrier) in 24, and that much higher in 11. Only 10 of the lower ones were converged saddles that lead to the products, and those were at most 0.5 eV lower.", "As a test of the program alone, VASP made r²SCAN+rVV10 single points on the same structures for 1099 steps of smaller fragments without spin. Its barriers differed from our DFT code's by a mean 0.004 eV (0.6% of their mean size), and by at most 0.03."], "outcome": "The top is a saddle that was converged on DFT's forces, with a negative curvature along its mode. DFT relaxations from its two sides gave the structures before and after it. Those could stop at 0.05 eV/Å, so either may be a shelf and no true minimum.", "reaction_energy_eV": {"rev-vdW-DF2": 0.56, "r²SCAN+rVV10": 0.51, "optB88-vdW": 0.64, "RPBE": 0.6, "range": "0.13 eV, 23% of their mean size (0.13 eV without RPBE)", "signs": "agree"}, "in_rev-vdW-DF2": {"apart": {"H2*": "no bond to the slab", "Cl*": "Cl to 2 Al", "HCl*": "no bond to the slab", "H*": "H to 1 Al and 2 Ti"}, "along_the_path": {"before": {"eV_against_the_top_on_the_structures_mesh": -1.45, "parting_H1–H2_Å": 0.75, "forming_H2–Cl3_Å": 3.27, "bonded": "Cl to 1 Al"}, "top": {"eV_against_the_top_on_the_structures_mesh": 0.0, "parting_H1–H2_Å": 1.55, "forming_H2–Cl3_Å": 1.34, "bonded": "H to 1 Al"}, "after": {"eV_against_the_top_on_the_structures_mesh": -0.47, "parting_H1–H2_Å": 2.63, "forming_H2–Cl3_Å": 1.32, "bonded": "H to 2 Al and 1 Ti"}}, "at_the_top": {"bonds_to_the_slab_Å": {"H1–Al(s)": [1.71]}, "own_bonds_Å": {"H2–Cl3": 1.34}, "bader_charge_e": -0.82, "bader_charges_e": {"H1": -0.72, "H2": 0.3, "Cl3": -0.4}, "work_function_eV": {"clean": 4.29, "with_it": 4.5}, "largest_move_of_a_slab_atom_Å": 0.1, "wavenumbers_cm-1": "414i 30 41 76 338 507 566 1333 2184", "structure_Å": "H1 0.00 0.00 1.35; H2 1.26 0.36 2.18; Cl3 2.37 0.55 2.91; Al(s) -0.46 1.03 0.07"}}, "run_times": ["a search for a fragment's poses with the learned potential PET-MAD (86 atoms): 153 s on 16 vCPUs (Intel Xeon).", "a search for a step's saddles with the learned potential PET-MAD (87 atoms): 2,093 s on 16 vCPUs (Intel Xeon).", "rev-vdW-DF2 search for a saddle and its ends in our DFT code, with the learned potential PET-MAD choosing the steps, 3 runs (87 atoms): 638 to 3,217 s each on 16 vCPUs (AMD EPYC, Intel Xeon).", "rev-vdW-DF2 relaxation of a slab in our DFT code (84 atoms): 24 s on 16 vCPUs (AMD EPYC).", "rev-vdW-DF2 single point on a slab in our DFT code, with a search for lower electronic states, 3 runs (84 to 87 atoms): 22 to 314 s each on 16 vCPUs (AMD EPYC).", "r²SCAN+rVV10 single point on a slab in our DFT code, with a search for lower electronic states, 2 runs (84 to 87 atoms): 85 to 317 s each on 16 vCPUs (AMD EPYC, Intel Xeon).", "optB88-vdW single point on a slab in our DFT code, with a search for lower electronic states, 2 runs (84 to 87 atoms): 35 to 55 s each on 16 vCPUs (AMD EPYC).", "RPBE single point on a slab in our DFT code, with a search for lower electronic states, 2 runs (84 to 87 atoms): 26 to 34 s each on 16 vCPUs (AMD EPYC).", "searches for saddles and their ends with a learned potential, and not DFT (87 atoms): 33 s on one shared H100.", "rev-vdW-DF2 relaxation of a held top in our DFT code, with the learned potential PET-MAD choosing the steps (87 atoms): 92 s on 16 vCPUs (AMD EPYC).", "rev-vdW-DF2 force constants of an adsorbate by finite differences in our DFT code (87 atoms): 305 s on 16 vCPUs (Intel Xeon)."]}